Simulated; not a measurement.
{"property": "capture of carriers at a defect's level", "host": "monoclinic HfO₂", "formula": "HfO2", "space_group": "P2_1/c", "defect": "Al on a site of Hf next to Sr on a site of Hf", "symbol": "Al_Hf–Sr_Hf", "level": "(+1/0)", "series": ["Capture at the levels of Al_Hf–Sr_Hf in monoclinic HfO₂", "Capture at the (+1/0) level of Al_Hf in monoclinic HfO₂, alone and with a neighbouring defect", "Capture at the (+1/0) level of Sr_Hf in monoclinic HfO₂, alone and with a neighbouring defect"], "method": "Every value is calculated by DFT, and not measured, in our plane-wave PAW DFT code. Each is under its method's name: the screened hybrid HSE06; DD-r²SCAN, which is r²SCAN with a share of 1/ε∞ = 0.22 of unscreened exact exchange; the middle-range hybrid HISS; or plain r²SCAN, whose gap is too narrow. The cell has 144 sites, on r²SCAN's lattice, with one mean-value k-point and smooth cutoffs centred on 510 eV (HSE06 and HISS) and 540 eV (DD-r²SCAN and r²SCAN). Each charge's start came from a search of many sites, shapes and spins in r²SCAN and HSE06, on an earlier build. HSE06 relaxed those starts. To find two states that a downhill path joins, one charge's structure is then given the other charge and relaxed. Each method relaxed both states at those spins, and followed each along the line through the minima, with closed shells kept unpolarised. Lower electronic states were searched for at both minima's structures, and not at the other points. The points take a looser SCF tolerance than the default, which moved a test's energy by under 0.2 meV. Where the carrier leaves its orbital on the defect, the difference of the two curves is extended as a straight line. Levels have Kumagai and Oba's correction (Phys. Rev. B 89, 195205), and count from that method's own band edges. The ions beyond the cell are added, as a second vibration that a point charge displaces, to the relaxation energies, Huang–Rhys factors, light, barriers and cross-sections. Cross-sections follow Alkauskas, Yan and Van de Walle (Phys. Rev. B 90, 075202), on each method's anharmonic curves. All take HSE06's electron–phonon coupling with the bands within 26 meV of the edge, uncorrected for the cell's charge, and a point charge's Sommerfeld factor at HSE06's harmonic mean mass. That analysis is by our own code. There is no spin–orbit coupling, dispersion term, vibrational entropy or narrowing of the gap by vibrations.", "lab_check": {"result": "This kind missed most of the marks that were set before it was compared with measurements. Only its levels passed. The figures are HSE06's, mostly for Si, Ge and GaN, and no gate oxide or silicon nitride was checked.", "levels": "Passed in HSE06 and DD-r²SCAN, and missed in the other two. 55 of 57 were found, and missed by 0.13 eV on average (10% of the gap), and by up to 0.67. DD-r²SCAN's missed by 0.13, HISS's by 0.18 and r²SCAN's by 0.28. Differences within a host missed by 0.14 eV, which is 90% of their mean size, though those over 0.2 eV had the right sign in 93% of pairs. The only three in oxides (Ga₂O₃ and ZnO) were all about 0.4 eV too shallow (34 to 71% of their depth). HSE06's gaps of GaN and AlN are 8% too narrow, and the other hybrids' 5 to 16% too wide. Oxides' gaps may be further off.", "relaxation_energies": "Missed. 20 were too large by 0.17 eV on average (53% of the measured mean), as an offset and not a factor, and the other hybrids' were larger still. In GaN about 0.07 eV of that comes from how the measured ones are defined. Changes within a host were good to 28%, and those over 0.1 eV had the right sign in 96% of pairs. Ten phonon energies were 37% too low, largely as they leave out the ions beyond the cell.", "light": "Missed. All 16 energies were too low, by 0.45 eV on average (17%; DD-r²SCAN's missed by 12% and HISS's by 11%) and by up to 1.3 in ZnO, though changes over 0.2 eV within a host all had the right sign. Ten widths in GaN were within 11% on average, but their order was unreliable.", "cross_sections": "Missed badly. 30 of 44 got a value. The 16 that release under three times their relaxation energy were off by a median factor of 10, and by up to 10⁵. The other 14 were off by a median factor of about 6,000, and by up to 10¹⁰ or more, nearly all too low, as were all 7 at attractive centres.", "barriers": "Missed. The cross-sections' own had a value for only 11, which missed by 0.02 eV on average, or as much as their size. Of the 16 classical barriers on the curves, 8 were under 0.1 eV, and the rest were 0.12 to 2.3 eV. So a high barrier or a small cross-section here doesn't show that the real capture is slow."}, "known_error": "A random sample, of 69 levels of 25 defects, was repeated in HSE06 in a cell about twice as large, at one k-point. In gaps over 2 eV the levels moved by 0.3% of the gap on average, the relaxation energies by 1.5% of their mean and the barriers by 5% of theirs. In narrower gaps those were 1.3%, 7% and 27%, the last mostly in a few cases. Cross-sections typically moved under twofold, but at worst by over 10⁵ (in Ge). By the later, fuller set of those repeats, about one in nine distances between the minima, and one in seven Huang–Rhys factors, moved by 10% or more. Searching 26 crossings in all coordinates changed their barriers by about 20% of their mean, and lowered 5 by over 0.1 eV. In a small cell, VASP's HSE06 repeated 172 sums of the two relaxation energies to 0.3% of their mean in the wider gaps, and to 0.5% in the narrower. In one more it ended in another electronic state, and was 55% higher. A barrier that rests on an extended curve is rough. Searching 61 defects again, with three times the random moves, found a lower state at 7 of their 183 stable charges (4%).", "definitions": "Q is the mass-weighted distance along the straight line from the higher charge's minimum (x = 0) to the lower's (x = 1). A charge's relaxation energy is its energy at the other's structure above its own minimum. Its phonon energy is from the cell's curvature along Q about that minimum, and its Huang–Rhys factor counts the phonons in its relaxation. A barrier on the curves is the least classical energy at which the two states meet, with the carrier at its band's edge. Tunnelling or a crossing off the line can make a real activation energy far lower, and a repulsive centre's field adds to it. Marcus's is (released − λ)²/4λ, for the mean relaxation energy λ, where the two are within twofold. A capture is inverted if it releases more than the final charge's relaxation energy. Light's energies are vertical ones, between the level and that band's edge. They're given where they lie in the gap and both charges keep the carrier on the defect, and don't show that it glows. A width is at half height, for a Gaussian. It takes one vibration along the line for all those in the cell, and so is narrower than they would give wherever soft and stiff ones both take part. A cross-section is for direct capture by many phonons alone, into one final structure, and is the coefficient over √(3kT/m), with the density-of-states mass. It leaves out capture through excited or hydrogen-like states, other vibrations, Auger capture and light, so a real one can be far larger. The carrier is taken to be in its band, though many oxides trap holes by themselves. A host's atom between the sites, with an empty site beside it, has sometimes just swung aside by about 1 Å, with its bonds whole. A small v is a vacancy.", "notes_with_values_in_HSE06_unless_they_name_another_method": ["In this host HSE06 traps a hole with no defect, about 0.11 eV from its band's edge. So a defect binds one only by as much as its level is deeper than that.", "Some of these results are doubtful; see the notes after them."], "band_gap_eV": {"HSE06": 5.72, "DD-r²SCAN": 6.58, "HISS": 6.58, "r²SCAN": 4.59}, "level_above_valence_band_eV": {"HSE06": 0.32, "DD-r²SCAN": 0.78, "HISS": 0.79}, "distance_between_the_minima_u½Å": {"HSE06": 3.52, "DD-r²SCAN": 3.72, "HISS": 3.88}, "longest_move_of_an_atom_Å": {"HSE06": 0.17, "DD-r²SCAN": 0.18, "HISS": 0.19}, "part_of_each_relaxation_energy_from_ions_beyond_the_cell_eV": 0.28, "states": [{"charge": 1, "net_spin_μB": 2, "structure_in_HSE06": "One O lies between the sites, with 1 O at 1.45 Å, 1 Al at 1.89 Å, 2 Hf at 2.22 to 2.85 Å and 1 Sr at 2.84 Å. One Al lies 0.51 Å from a 7-fold site of Hf, with 5 O at 1.78 to 1.97 Å. One Sr lies 0.45 Å from a 7-fold site of Hf, with 7 O at 2.27 to 2.84 Å. A 3-fold site of O is empty, 1.20 Å from the O, 2.43 Å from the Al and 1.65 Å from the Sr.", "relaxation_is_a_rough_one_from_an_extended_curve_in": "HSE06, DD-r²SCAN and HISS", "relaxation_energy_eV": {"HSE06": 1.03, "DD-r²SCAN": 1.24, "HISS": 1.35}, "phonon_energy_meV": {"HSE06": 23, "DD-r²SCAN": 24, "HISS": 25}, "Huang_Rhys_factor": {"HSE06": 36.0, "DD-r²SCAN": 43.0, "HISS": 46.0}}, {"charge": 0, "net_spin_μB": 1, "structure_in_HSE06": "One O lies between the sites, with 1 O at 1.45 Å, 1 Al at 1.90 Å, 2 Hf at 2.23 to 2.85 Å and 1 Sr at 2.84 Å. One Al lies 0.48 Å from a 7-fold site of Hf, with 5 O at 1.79 to 1.97 Å. One Sr lies 0.37 Å from a 7-fold site of Hf, with 7 O at 2.29 to 2.84 Å. A 3-fold site of O is empty, 1.14 Å from the O, 2.41 Å from the Al and 1.71 Å from the Sr.", "relaxation_energy_eV": {"HSE06": 1.29, "DD-r²SCAN": 1.4, "HISS": 1.5}, "phonon_energy_meV": {"HSE06": 27, "DD-r²SCAN": 27, "HISS": 27}, "Huang_Rhys_factor": {"HSE06": 41.0, "DD-r²SCAN": 45.0, "HISS": 48.0}}], "electron_capture": {"reaction": "Al_Hf–Sr_Hf(+1) + e⁻ → Al_Hf–Sr_Hf(0)", "centre": "attractive", "energy_released_eV": {"HSE06": 5.4, "DD-r²SCAN": 5.8, "HISS": 5.79}, "barrier_rests_on_an_extended_curve_in": "HSE06, DD-r²SCAN and HISS", "barrier_on_the_curves_eV": {"HSE06": "over 2.5", "DD-r²SCAN": "over 2.5", "HISS": "over 2.5"}, "Marcus's_barrier_eV": {"HSE06": "over 2.5", "DD-r²SCAN": "over 2.5", "HISS": "over 2.5"}, "emitted_light_eV": {"HSE06": 4.11, "DD-r²SCAN": 4.39, "HISS": 4.29}, "its_width_at_0_K_eV": {"HSE06": 0.53, "DD-r²SCAN": 0.54, "HISS": 0.55}, "doubts_on_the_cross_section": "In HSE06 the capture releases over three times its relaxation energy, where one vibration gives far too little, and other routes usually take over. An attractive centre often captures much faster through its hydrogen-like states.", "direct_multiphonon_cross_section_at_300_K_cm²": {"HSE06": "under 1e-24", "DD-r²SCAN": "under 1e-24", "HISS": "under 1e-24"}, "in_HSE06": {"coupling_eV_per_u½Å": 0.006, "coupling_taken_at": "Al_Hf–Sr_Hf(+1)", "Sommerfeld_factor_at_300_K": 10.0}}, "hole_capture": {"reaction": "Al_Hf–Sr_Hf(0) + h⁺ → Al_Hf–Sr_Hf(+1)", "centre": "neutral", "energy_released_eV": {"HSE06": 0.32, "DD-r²SCAN": 0.78, "HISS": 0.79}, "barrier_rests_on_an_extended_curve_in": "HSE06, DD-r²SCAN and HISS", "barrier_on_the_curves_eV": {"DD-r²SCAN": 0.05, "HISS": 0.07}, "Marcus's_barrier_eV": {"HSE06": 0.15, "DD-r²SCAN": 0.06, "HISS": 0.07}, "absorbed_light_that_frees_the_carrier_eV": {"HSE06": 1.61, "DD-r²SCAN": 2.19, "HISS": 2.29}, "doubts_on_the_cross_section": "A value over 1.4e-14 cm² passes what s-wave scattering allows at 300 K, so it only shows that the capture is very fast.", "direct_multiphonon_cross_section_at_300_K_cm²": {"HSE06": 5.1e-16, "DD-r²SCAN": 1.6e-14, "HISS": 8e-15}, "its_range_among_the_hybrids_in_decades": 1.5, "in_HSE06": {"coupling_eV_per_u½Å": 0.044, "coupling_taken_at": "Al_Hf–Sr_Hf(+1)", "Sommerfeld_factor_at_300_K": 1.0, "coefficient_at_300_K_cm³_per_s": 3.4e-09, "cross_section_cm²": {"150 K": 6.2e-17, "450 K": 1.3e-15}, "its_activation_energy_near_300_K_eV": 0.07}}, "agreement_between_methods": {"the_level_lies": {"in the gap's lower half": "HSE06, DD-r²SCAN and HISS"}, "the_lower_barrier_on_the_curves_is": {"the hole's": "HSE06, DD-r²SCAN and HISS"}, "the_electron's_capture_is": {"inverted": "HSE06, DD-r²SCAN and HISS"}, "the_hole's_capture_is": {"not inverted": "HSE06, DD-r²SCAN and HISS"}, "range_of_λ_among_the_hybrids_as_percent_of_its_mean": 20}, "atoms_in_HSE06": {"orbital_that_takes_the_carrier": "By Löwdin's projections at x = 0.5 and one k-point, which can make like atoms differ, it has 53% on O10 (mostly p), 12% on O12 (mostly p) and 8% on O14 (mostly p), and 13% on the half of the atoms that is furthest from the defect.", "bonds_and_near_distances_that_change_most_Å_from_+1_to_0": ["Hf2–O10 2.187 → 2.023", "Hf2–O15 2.131 → 2.259", "Hf1–O10 2.060 → 1.949", "Hf1–O13 2.075 → 2.166", "O5–Sr1 3.136 → 3.223", "Hf3–O12 2.236 → 2.150"], "columns": "atom | place at x = 0, in Å from the defect's middle | move to x = 1, in Å | moments at x = 0 and 1, in μB | Bader charges likewise", "nearest_atoms": ["O1 | -0.89 -0.05 -0.49 | 0.05 0.04 -0.01 | 0.00 0.00 | -0.81 -0.82", "Al1 | -0.89 -1.57 0.65 | -0.01 0.03 0.00 | 0.00 0.00 | 2.58 2.58", "Sr1 | 1.58 1.22 0.12 | 0.06 0.03 -0.05 | 0.03 0.03 | 1.64 1.63", "O2 | -2.14 -0.01 -1.23 | 0.06 0.05 -0.03 | 0.00 0.00 | -0.76 -0.77", "O3 | 0.77 -2.20 0.67 | -0.01 0.01 0.00 | 0.00 0.00 | -1.49 -1.49", "O4 | -2.00 -2.64 1.62 | 0.00 0.00 0.00 | 0.00 0.00 | -1.51 -1.51", "O5 | -0.22 -0.46 2.06 | 0.00 0.00 0.02 | 0.00 0.00 | -1.47 -1.47", "O6 | -1.64 -2.52 -0.91 | 0.00 0.03 0.00 | 0.00 0.00 | -1.48 -1.48", "Hf1 | -0.72 1.07 -2.40 | 0.16 0.06 0.00 | 0.00 0.00 | 2.72 2.72", "O7 | 2.70 -0.16 1.54 | 0.00 0.00 -0.01 | 0.00 0.00 | -1.40 -1.40", "O8 | 0.81 3.40 0.50 | -0.02 -0.03 0.06 | 0.63 0.66 | -0.95 -0.93", "O9 | 3.07 -0.17 -1.23 | 0.01 -0.02 -0.01 | 0.01 0.01 | -1.40 -1.40", "O10 | 1.02 2.12 -2.08 | 0.07 -0.01 0.00 | 0.73 0.00 | -0.87 -1.35", "O11 | 3.04 2.57 1.70 | 0.00 0.00 0.02 | 0.00 0.00 | -1.40 -1.40", "O12 | 0.67 -0.33 -2.86 | -0.04 -0.13 -0.03 | 0.11 0.00 | -1.31 -1.36", "O13 | -1.71 -0.02 -3.86 | 0.03 0.02 -0.01 | 0.00 0.00 | -1.40 -1.41", "Hf2 | 2.45 3.69 -2.65 | -0.09 -0.08 0.04 | 0.00 0.00 | 2.77 2.77", "Hf3 | -0.09 -1.10 -4.82 | 0.00 -0.01 0.01 | 0.00 0.00 | 2.77 2.77", "O14 | 0.62 4.63 -2.85 | 0.01 0.10 -0.07 | 0.07 0.00 | -1.33 -1.36", "O15 | 3.44 5.17 -3.81 | 0.00 0.01 -0.01 | 0.00 0.00 | -1.40 -1.41"]}, "curves_in_HSE06": {"columns": "x | Q in u½Å | the cell's energy in eV above its own minimum, of Al_Hf–Sr_Hf(+1) | of Al_Hf–Sr_Hf(0). Brackets mark a point that the curve leaves out, as one charge's electrons are changing their state there or before it, and a dash one that wasn't obtained.", "points": ["-1.72 | -6.06 | 2.605 | –", "-1.27 | -4.48 | 1.404 | –", "-0.84 | -2.97 | 0.606 | –", "-0.43 | -1.51 | 0.155 | (1.644)", "0.00 | 0.00 | 0.000 | 1.008", "0.25 | 0.88 | 0.048 | 0.577", "0.50 | 1.76 | 0.179 | 0.261", "0.75 | 2.64 | (0.326) | 0.067", "1.00 | 3.52 | (0.359) | 0.000", "1.36 | 4.80 | (0.504) | 0.149", "1.73 | 6.07 | (0.945) | 0.613", "2.08 | 7.33 | (1.720) | 1.415", "2.44 | 8.60 | (2.894) | 2.618"]}, "host_crystal": {"primitive_cell_Å": ["5.1136 0.0000 -0.0068", "0.0000 5.1816 0.0000", "-0.8647 0.0000 5.2237"], "supercell_matrix": [[-1, 2, -1], [1, 2, 1], [2, -1, -1]], "nearest_image_Å": 12.4, "means_over_directions_in_r²SCAN": {"optical_permittivity": 4.55, "static_permittivity": 17.6, "mean_longitudinal_optical_phonon_meV": 83}, "masses_of_one_band_and_valley_in_HSE06": {"electron": {"density_of_states": 1.6, "harmonic_mean": 1.3}, "hole": {"density_of_states": 3.1, "harmonic_mean": 2.7}}}, "notes_on_the_results": {"notes_with_values_in_HSE06_unless_they_name_another_method": ["In r²SCAN a carrier spread over the cell on relaxing, so there are no values.", "With no defect, this host traps two holes in HSE06 as an O–O bond, and this level is little deeper than that, if at all. "]}, "run_times": ["HSE06 relaxation and search for lower electronic states in our DFT code, 3 runs (144 atoms): 42 to 55 s each on one H100.", "HSE06 in our DFT code: both charges' relaxations, the points of both curves, and the searches for lower electronic states (144 atoms): 344 s on one H100.", "HSE06 relaxation of the perfect supercell, and band edges in the primitive cell, in our DFT code (144 atoms): 19 s on one H200.", "HSE06 electron–phonon couplings with the band edges in our DFT code (144 atoms): 135 s on one H100.", "DD-r²SCAN in our DFT code: both charges' relaxations, the points of both curves, and the searches for lower electronic states (144 atoms): 468 s on one H100.", "DD-r²SCAN relaxation of the perfect supercell, and band edges in the primitive cell, in our DFT code (144 atoms): 17 s on one H200.", "HISS in our DFT code: both charges' relaxations, the points of both curves, and the searches for lower electronic states (144 atoms): 496 s on one H100.", "HISS relaxation of the perfect supercell, and band edges in the primitive cell, in our DFT code (144 atoms): 49 s on one H200.", "r²SCAN in our DFT code: both charges' relaxations, the points of both curves, and the searches for lower electronic states (144 atoms): 1,846 s on 32 vCPUs (AMD EPYC 9755).", "r²SCAN relaxation of the perfect supercell, and band edges in the primitive cell, in our DFT code (144 atoms): 20 s on 32 vCPUs (AMD EPYC)."]}